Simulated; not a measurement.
{"fragment": "Ir(CH3C(O)CC(CH3)O)(acac)2", "formula": "IrC15H20O6", "covered_by": "Si*, 25 in the cell, or 15.5 a nm²", "abbreviations": {"acac": "acetylacetonate, C5H7O2"}, "face": "Ir(111)", "about": "Part of a network of reactions for the thermal atomic layer deposition of Ir on itself. The slab was cut from the crystal at rev-vdW-DF2's lattice (a = 3.859 Å), and is 11.1 Å thick, with its lowest 67% of atoms held. In rev-vdW-DF2's tests of this slab with Cl, CO and an adatom, a finer k-mesh than the energies' moved an energy of adsorption by up to 0.02 eV (1.0%), a wider cell (where the site was the same) by 0.05 eV (2.3%), and more held layers by 0.06 eV (2.9%), where the percentages are of those energies' mean size.", "method": "Plane-wave PAW DFT in our DFT code. rev-vdW-DF2 made the structures and vibrations, from starts that learned potentials proposed, and r²SCAN+rVV10, optB88-vdW and RPBE are single points on those structures. optB88-vdW is close kin to rev-vdW-DF2, so their agreement shows little. RPBE has no dispersion, so it binds large fragments too weakly, to the slab and to each other. A star marks what is adsorbed. Energies are electronic, with no zero-point energy unless they say so. PET-MAD ran with D3 dispersion. The slab is Ir150, with its lowest 100 atoms held, in a cell of 1.61 nm² by 32.5 Å, with a dipole correction. Its k-mesh is 2×2 shifted for structures and 3×3 shifted for energies, which are extrapolated from a Gaussian smearing of 0.2 eV. Each energy had a search for lower electronic states. rev-vdW-DF2's also tested for a magnet, and the other methods have spin only where it found one. In a bond or a structure the slab's atoms are marked (s) and the layer's (l), and z is from the slab's highest atom under the layer alone. Atoms count as bonded within 1.22 times the sum of their covalent radii plus 0.1 Å, and hollows of different stacking aren't told apart. Wavenumbers are with the slab held still, so by the reduced mass the stretch of a bond to one of its atoms is too low, by up to about half where that atom is much the lighter. The layer is held still too, so the stretch of a heavy atom's bond to one of its light atoms can be several times too low. The layer serves as the surface. Its atoms stay near their places in the lowest arrangement found in which all touch the slab, and none of the slab's moves by over about 1.8 Å. Each energy is taken against that layer alone. Whatever the equation names is added to the whole layer. Whether such a layer would form, or last at a process's temperature, isn't tested here.", "the_layer_alone_in_rev-vdW-DF2": {"copies_by_their_bonds": {"Si to 3 Ir": 25}, "contacts_of_bonding_length_between_copies": {"Si–Si": 75}}, "known_errors": ["Against 9 binding energies of H, O and small molecules on Ru, Rh and Ir, derived from measurements, the mean absolute error was 0.33 eV (29% of the mean size) in rev-vdW-DF2, 0.49 (43%) in r²SCAN+rVV10, 0.33 (29%) in optB88-vdW and 0.29 (25%) in RPBE. In rev-vdW-DF2, all of them were too strong. RPBE's error is mostly that of NH₃ and two alkanes, which it binds too weakly or not at all. In rev-vdW-DF2, 7 differences between them of over 0.2 eV (0.61 on average) were 25% off, and 100% had the right sign. So rev-vdW-DF2 missed our pass mark (0.2 eV and 25%, with differences under 50% off and 85% right in sign). Trends between faces are barely tested. No measured case had a halogen, a precursor or a large ligand, or was on Mo or a compound.", "In all 26 whole reactions that were checked against tabulated enthalpies (of metal halides, carbonyls and RuO₄), all four methods put the way from the gaseous precursor to the film too far uphill, by a mean 1.6 to 1.9 eV a molecule (47% to 57% of the mean size). Their spread doesn't show this error, and how it's shared among the steps is unknown.", "That check is of clean faces. Among spectators only two values were checked, water's binding among O on Ru and CO's barrier to burning among O on Rh (with 0.44 of a layer, against the measured 0.5), and the mean absolute error was 0.18 eV (20% of the mean size) in rev-vdW-DF2, 0.33 (37%) in r²SCAN+rVV10, 0.18 (21%) in optB88-vdW and 0.27 (30%) in RPBE. These are too few for a pass.", "A lower arrangement may exist. A fragment that is no step's reactant has seldom had such a start.", "Of 161 random states and tops on covered faces, a search twice as long from another seed found one lower by over 0.1 eV for 29 (18%), by 1.12 eV at most, and only a higher one for 25. It found one for 1 of the 2 that had none.", "In 14 random cases with no spin in the narrower cells, VASP's r²SCAN+rVV10 gave the saddles' heights over their two ends within 0.008 eV of this program's on average (1.0% of their mean size), and 0.04 eV at worst."], "search": "The learned potential PET-MAD relaxed 112 starts, and then 96 changes to the lowest. Another learned potential relaxed the lowest again, with more starts. DFT relaxed 4 of the proposed structures.", "reaction": "Ir(solid) + 15 CH4(g) + 6 H2O(g) → Ir(CH3C(O)CC(CH3)O)(acac)2* + 26 H2(g)", "its_energy_eV": {"covered": {"rev-vdW-DF2": 14.94, "r²SCAN+rVV10": 15.7, "optB88-vdW": 14.2, "RPBE": 21.64, "range": "7.44 eV, 45% of their mean size (1.50 eV without RPBE)", "signs": "agree"}, "clean": {"rev-vdW-DF2": 14.65, "r²SCAN+rVV10": 15.75, "optB88-vdW": 14.03, "RPBE": 22.19}}, "rise_from_the_clean_face_eV": {"rev-vdW-DF2": 0.29, "r²SCAN+rVV10": -0.04, "optB88-vdW": 0.17, "RPBE": -0.55, "range": "0.84 eV, 320% of their mean size (0.33 eV without RPBE)", "signs": "differ"}, "in_rev-vdW-DF2": {"bonded": "Ir to 3 Si; C to 1 Si (×3); O to 1 Si (×3); C to 2 Si", "bonded_on_the_clean_face": "Ir to 1 Ir; O to 1 Ir (×4); C to 1 Ir (×4)", "bonds_to_the_slab_Å": {"Ir1–Si(l)": [2.19, 2.29, 2.3], "C8–Si(l)": [2.01], "C10–Si(l)": [1.93], "O15–Si(l)": [1.74], "O21–Si(l)": [1.77], "C34–Si(l)": [1.89], "O35–Si(l)": [1.7], "C36–Si(l)": [1.94, 2.0]}, "own_bonds_Å": {"C2–C6": 1.5, "Ir1–O7": 2.29, "C6–O7": 1.24, "C6–C8": 1.49, "C8–C10": 1.56, "C10–C11": 1.52, "C10–O15": 1.44, "C16–C20": 1.5, "C20–O21": 1.33, "C20–C22": 1.37, "C22–C24": 1.44, "C24–C25": 1.51, "Ir1–O29": 2.22, "C24–O29": 1.25, "C30–C34": 1.52, "C34–O35": 1.48, "C34–C36": 1.57, "C36–C37": 1.49, "C37–C38": 1.5, "Ir1–O42": 2.24, "C37–O42": 1.25}, "bader_charge_e": -6.51, "bader_charges_e": {"Ir1": -1.14, "C2": -0.01, "C6": 0.91, "O7": -1.09, "C8": -0.56, "C10": -0.1, "C11": 0.02, "O15": -1.27, "C16": 0.01, "C20": 0.61, "O21": -1.35, "C22": -0.04, "C24": 0.89, "C25": 0.01, "O29": -1.11, "C30": 0.04, "C34": -0.19, "O35": -1.26, "C36": -1.12, "C37": 0.86, "C38": -0.0, "O42": -1.07}, "work_function_eV": {"the_layer_alone": 5.23, "with_it": 3.65}, "structure_Å": "Ir1 0.00 0.00 3.50; C2 -3.23 -1.86 6.02; H3 -3.67 -2.75 5.55; H4 -4.06 -1.29 6.46; H5 -2.51 -2.14 6.80; C6 -2.56 -1.01 4.97; O7 -1.44 -0.53 5.20; C8 -3.36 -0.71 3.75; H9 -4.33 -1.20 3.89; C10 -3.69 0.81 3.60; C11 -4.49 1.33 4.78; H12 -5.42 0.76 4.90; H13 -3.89 1.26 5.70; H14 -4.76 2.39 4.62; O15 -2.53 1.64 3.44; C16 -1.78 -5.04 5.12; H17 -1.46 -5.97 4.62; H18 -2.80 -4.83 4.78; H19 -1.77 -5.21 6.21; C20 -0.86 -3.91 4.76; O21 -0.99 -3.34 3.57; C22 0.09 -3.49 5.66; H23 0.16 -4.10 6.56; C24 1.07 -2.43 5.59; C25 2.28 -2.56 6.48; H26 2.52 -1.58 6.92; H27 2.16 -3.31 7.27; H28 3.13 -2.85 5.85; O29 1.03 -1.42 4.86; C30 4.42 0.87 4.70; H31 4.87 1.87 4.79; H32 3.79 0.67 5.59; H33 5.22 0.12 4.66; C34 3.57 0.78 3.44; O35 3.09 -0.62 3.38; C36 2.46 1.88 3.28; C37 1.75 2.21 4.54; C38 2.18 3.39 5.37; H39 3.27 3.40 5.50; H40 1.92 4.31 4.81; H41 1.66 3.39 6.33; O42 0.79 1.51 4.95; Si(l) -1.46 1.16 2.15; Si(l) 1.30 1.09 1.94; Si(l) -0.08 -1.18 1.65; Si(l) -2.83 -1.45 1.96; Si(l) -4.46 1.09 1.85; Si(l) -1.65 -3.87 2.01; Si(l) 4.40 1.10 1.78; Si(l) 2.71 -1.35 1.90; Si(l) 2.74 3.42 2.03"}, "notes": ["Ir(CH3C(O)CC(CH3)O)(acac)2* is bound differently on the clean face (Ir to 1 Ir; O to 1 Ir (×4); C to 1 Ir (×4)), so the two faces' values are of unlike states."], "doubts": ["Some of these results are doubtful; see the notes after them."], "notes_on_the_results": {"doubts": ["In rev-vdW-DF2 2 of 4 starts of Ir(CH3C(O)CC(CH3)O)(acac)2* didn't stay as they were. The lowest of those moved an atom of the surface by 2.2 Å, 1.44 eV below the given state, which may be short-lived."]}, "run_times": ["a search for a fragment's layers with the learned potential PET-MAD (179 atoms): 1,794 s on 16 vCPUs (AMD EPYC).", "anneals by molecular dynamics, and relaxations with a learned potential, and not DFT (175 atoms): 100 s on one shared H100.", "relaxations with a learned potential, and not DFT, 2 runs (175 to 217 atoms): 1 to 67 s each on one shared H100.", "rev-vdW-DF2 relaxation of a slab in our DFT code, 7 runs (175 to 217 atoms): 190 to 2,358 s each on 16 vCPUs (AMD EPYC).", "a run of our DFT code that needed more memory, 2 runs (175 atoms): 447 to 559 s each on 16 vCPUs (AMD EPYC, Intel Xeon).", "rev-vdW-DF2 single point on a slab in our DFT code, with a search for lower electronic states, 4 runs (175 to 217 atoms): 890 to 1,866 s each on 32 vCPUs (AMD EPYC, Intel Xeon).", "a search for a fragment's poses with the learned potential PET-MAD (217 atoms): 4,974 s on 16 vCPUs (Intel Xeon).", "r²SCAN+rVV10 single point on a slab in our DFT code, with a search for lower electronic states (175 atoms): 742 s on 16 vCPUs (AMD EPYC).", "optB88-vdW single point on a slab in our DFT code, with a search for lower electronic states (175 atoms): 217 s on 16 vCPUs (AMD EPYC).", "RPBE single point on a slab in our DFT code, with a search for lower electronic states (175 atoms): 260 s on 16 vCPUs (AMD EPYC).", "rev-vdW-DF2 single point on a slab in our DFT code, with a search for lower electronic states (175 atoms): 203 s on 16 vCPUs (Intel Xeon).", "rev-vdW-DF2 force constants of an adsorbate by finite differences in our DFT code, 7 runs (217 atoms): 2,303 to 5,193 s each on 16 vCPUs (AMD EPYC, Intel Xeon).", "r²SCAN+rVV10 single point on a slab in our DFT code, with a search for lower electronic states (217 atoms): 496 s on 32 vCPUs (AMD EPYC).", "optB88-vdW single point on a slab in our DFT code, with a search for lower electronic states (217 atoms): 352 s on 32 vCPUs (Intel Xeon).", "RPBE single point on a slab in our DFT code, with a search for lower electronic states (217 atoms): 125 s on 32 vCPUs (AMD EPYC)."]}